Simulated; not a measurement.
{"formula": "MgO", "space_group": "Fm-3m", "property": "the optical frequencies, with the atoms that move in each", "method": {"name": "lattice dynamics at Γ, starting from the crystal as relaxed in r²SCANh", "program": "our DFT code", "run_in": "r²SCANh", "as_run": ["Our DFT code calculated the vibrations at Γ by perturbation theory in r²SCANh, for the relaxed crystal."], "in_general": "The harmonic frequencies at the zone centre of the primitive cell are calculated in the ground state's own method and magnetic order, for a metal or an insulator. They leave out the longitudinal shift, anharmonicity and the rest of the zone, so they can't show that a crystal is stable. Against 15 or more crystals' measurements, r²SCAN's and HSE06's highest frequency was typically 2 or 3% off, more if soft. Our DFT code gives the force constants, or VASP the forces on displaced atoms, from which our own scripts take them. The scripts impose the crystal's symmetry and the acoustic sum rule, and find the modes."}, "notes": ["Our DFT code calculated the vibrations at Γ by perturbation theory in r²SCANh, for the relaxed crystal."], "values": {"lowest_optical_vibration_at_Γ_in_cm⁻¹": 405, "highest_vibration_at_Γ_without_the_longitudinal_shift_in_cm⁻¹": 405}, "structure": {"cell": {"a": 4.192}, "sites": [["Mg", "4a", 0, 0, 0], ["O", "4b", 0.5, 0.5, 0.5]], "relaxed_in": "r²SCANh", "starting_structure": "a measured one from the Crystallography Open Database"}, "notes_on_the_results": {"notes": ["Optical vibrations at Γ in cm⁻¹: 405 (×3). Its kinetic energy is 60% O and 40% Mg. In a polar crystal these are the transverse frequencies.", "Each element's frequency in cm⁻¹, if one of its atoms moved in every primitive cell, all in step, with the other atoms held, as a root mean square over sites and directions: Mg 255 and O 314. That leaves out the forces between an atom and its own copies, the nearest 3.0 Å away, so an atom that moved alone could be far faster. The root mean square of all the frequencies at Γ, with the three acoustic ones as zero, is 286 cm⁻¹."]}, "run_times": {"this_calculation": ["Our DFT code, r²SCANh DFPT Γ-point phonons with their ground state (2 atoms, 8×8×8 k-mesh): 9 s on 16 vCPUs (Intel Xeon)."]}}